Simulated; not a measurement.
{"formula": "Ba6P2N", "space_group": "P2_1/c", "property": "refractive index and optical absorption", "method": {"name": "r²SCAN+rVV10 by independent particles, moved to HSE06's gap, without excitons, local fields, phonons or spin–orbit coupling", "program": "dft", "known_error": "Our tests don't cover a spectrum that fails its checks."}, "notes": ["Coordinates of k are in the reciprocal axes of the conventional cell.", "The remaining notes are on the crystal's structure and ground state.", "r²SCAN+rVV10 can choose the wrong magnetic order, or give one to a crystal that really has none."], "caution": "Some of these results are doubtful; see the notes after them.", "values": {"refractive_index_at_589_nm": null, "onset_of_direct_absorption_at_1_per_μm_eV": null}, "structure": {"cell": {"a": 7.344, "b": 8.719, "c": 12.109, "beta": 124.95}, "sites": [["Ba", "4e", 0.1231, 0.0397, 0.2483], ["Ba", "4e", 0.2056, 0.7049, 0.0593], ["Ba", "4e", 0.3693, 0.1527, 0.0565], ["P", "4e", 0.3029, 0.1153, 0.7437], ["N", "2a", 0, 0, 0]], "relaxed_in": "r²SCAN+rVV10", "starting_structure": "a calculated one from the Alexandria database"}, "ground_state": {"method": "r²SCAN+rVV10", "program": "dft", "energy_above_hull_meV_per_atom": 16, "magnetic_order": "ferromagnetic", "kind_of_order_is_decided_in_this_method": false}, "notes_on_the_results": {"notes": ["The unshifted direct gap is under 0.15 eV. The dipoles grow as one over that gap, and a shift doesn't shrink them, so the absorption near the edge can be far too high. So none of the figures in these notes is given as a value.", "Optical spectrum by independent particles, in the DFT code with r²SCAN+rVV10, without excitons, local fields, phonons or spin–orbit coupling. Every transition is moved up by 0.16 eV, which makes the least direct gap 0.30 eV, as in HSE06. The band gap in HSE06 is 0.24 eV, and without phonons nothing is absorbed between the two.", "The transition across r²SCAN+rVV10's least direct gap, at a point near k = (0.24, 0, −0.69), is weak: its Kane energy 2|p|²/m is 0.03 eV, as a mean over polarisations. The first one at that point whose mean Kane energy is 1 eV or more lies 2.22 eV higher.", "Averaged over polarisations, absorption reaches 1 per μm (10⁴ cm⁻¹) at 0.45 eV, which is 0.21 eV above the band gap of 0.24 eV, and 10 per μm at 0.87 eV. At 589 nm (2.10 eV) it is 15 per μm.", "Some polarisation reaches 1 per μm at 0.38 eV, and at 0.58 eV all of them do, a spread of 0.19 eV. The first polarisation lies along b and the last at 3° from a, 90° apart. In between, the strongest absorption falls back to 1.7 per μm, at 0.57 eV.", "Up to 7 eV, the mean ε₂, smoothed by 0.1 eV, has peaks of 10 at 1.0 eV and 10 at 2.8 eV.", "With the ions held, the mean permittivity is 13.19 in the static limit, for a long-wave index of 3.63 and a birefringence of 0.497. At 589 nm the mean refractive index is 3.10 (2.99 along b, 3.00 at 25° from a and 3.29 at 59° from c), with a birefringence of 0.298. That photon's energy lies above the direct gap, so the index there is the real part of a complex one, and can change fast with the wavelength. The mean index rises by 0.4327 from 656 to 486 nm, for an Abbe number of 4.9, which doesn't count, since the crystal absorbs at or near those wavelengths.", "Sunlight (AM1.5G) offers 69.0 mA/cm² above the band gap of 0.24 eV, of which a film 500 nm thick on a mirror, with no reflection at its front, absorbs 65.8 by direct transitions. With only the radiative loss of a perfect absorber with that gap, the film's efficiency would be 2.6%.", "The shift exceeds the gap that it corrects, so the strength of the absorption near the edge is uncertain. In a magnet one shift for all transitions is crude, and those within an ion's own shell, which colour many such crystals, are missing. Its magnetic order, with its orbitals, has less symmetry than the given structure, and so adds to any difference between polarisations. Domains, or warmth, would average that part out.", "The remaining notes are on the crystal's structure and ground state.", "A distortion to a lower symmetry shifts atoms by up to 0.03 Å, which is averaged out in the structure that is given.", "In r²SCAN+rVV10, a gap as narrow as this crystal's is often half the real one, or less."]}, "run_times": {"this_property": ["HSE06 single point with band energies, 3 runs (18 atoms, 12 k-points, spin-polarised): from 1.9 min to 2.6 min (both of those: bands at 9 k-points) on 16 vCPUs (AMD EPYC), summing to 6.9 min.", "r²SCAN+rVV10 single point with independent-particle optics (18 atoms, 60 k-points, 244 bands, k·p interpolation between the k-points, spin-polarised): 2.5 min on 16 vCPUs (AMD EPYC).", "r²SCAN+rVV10 single point with independent-particle optics (18 atoms, 60 k-points, 1 k-point for the optics, 85 empty bands, spin-polarised): 2.6 min on 16 vCPUs (AMD EPYC).", "Together these used 3.2 vCPU-hours."]}}